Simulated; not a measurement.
{"formula": "Cs2Sr(TeO3)2", "space_group": "R-3m", "property": "Bader charges", "method": {"name": "r²SCAN, with Bader's analysis of the density", "program": "our DFT code", "known_error": "In our tests on over 100 crystals, our DFT code's and VASP's mean charges of an element differed by 0.01 e in the median, and by about 0.3 e at most, in perchlorates, where our DFT code's match a calculation with all the electrons."}, "notes": ["A Bader charge is not an oxidation state: in a salt it's usually smaller, and in an alloy it also counts how the atoms share the space.", "Our own script averages the atoms' charges, and gives any maximum of the density on a bond between two like atoms of a non-metal or metalloid to those atoms.", "The values leave out spin–orbit coupling.", "The remaining notes are on the crystal's structure and ground state.", "The gap in r²SCAN is typically 20 to 30% too narrow, by our tests."], "values": {"mean_charges_e": {"Cs": 0.88, "Sr": 1.65, "Te": 2.14, "O": -1.28}, "mean_basin_volumes_Å3": {"Cs": 34.2, "Sr": 17.2, "Te": 21.9, "O": 19.0}}, "structure": {"cell": {"a": 6.303, "c": 21.24}, "sites": [["Cs", "6c", 0, 0, 0.192], ["Sr", "3a", 0, 0, 0], ["Te", "6c", 0, 0, 0.3724], ["O", "18h", 0.1545, 0.8455, 0.5903]], "relaxed_in": "r²SCAN", "starting_structure": "a calculated one, made by putting other elements into a structure from the Materials Project or the Crystallography Open Database and relaxing it with the learned potential PET-OMat"}, "ground_state": {"method": "r²SCAN", "program": "our DFT code", "energy_above_hull_meV_per_atom": 8, "magnetic_order": "none"}, "run_times": {"this_property": ["Our DFT code, r²SCAN single point with Bader charges (11 atoms, 196 k-points): 21 s on 4 vCPUs (Intel Xeon)."]}}